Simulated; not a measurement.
{"formula": "BaGeF", "space_group": "R-3m", "property": "band gap", "method": {"name": "HSE06, without phonons or spin–orbit coupling, but for the values that name the coupling", "program": "dft", "known_error": "In our tests on 27 semiconductors to which it gave under 1 eV, HSE06 missed the measured gap by 0.2 eV on average."}, "notes": ["The change that spin–orbit coupling makes to the gap is from HSE06 made self-consistent with it.", "Coordinates of k are in the reciprocal axes of the conventional cell."], "caution": "Some of these results are doubtful; see the notes after them.", "structure": {"cell": {"a": 4.278, "c": 27.215}, "sites": [["Ba", "6c", 0, 0, 0.0993], ["Ge", "6c", 0, 0, 0.351], ["F", "6c", 0, 0, 0.1977]], "relaxed_in": "r²SCAN", "starting_structure": "a calculated one from the Alexandria database"}, "values": {"band_gap_eV": 0.09, "gap_type": "direct", "valence_top_at": "zone-boundary point k = (0, 0, 1.5)", "conduction_bottom_at": "zone-boundary point k = (0, 0, 1.5)", "least_direct_gap_eV": 0.09, "band_gap_with_spin_orbit_eV": 0.08, "least_direct_gap_with_spin_orbit_eV": 0.08}, "ground_state": {"method": "r²SCAN", "program": "dft", "energy_above_hull_meV_per_atom": 50, "band_gap_eV": 0.0, "magnetic_order": "none"}, "notes_on_the_results": {"notes": ["In so narrow a gap the coupling may have inverted the bands, which this calculation doesn't check.", "The remaining notes are on the crystal's structure and ground state.", "The ground state's bands, in r²SCAN, touch or overlap only slightly, and that functional can close a real gap."]}, "run_times": {"this_property": ["HSE06 single point with band energies, 4 runs (6 atoms, 100 k-points): from 15 s (bands at 4 k-points) to 23 s (bands at 3 k-points) on 16 vCPUs (AMD EPYC), summing to 71 s.", "r²SCAN+SOC single point with band energies (6 atoms, 242 k-points, with a search for the band edges over many further k-points): 10 s on 16 vCPUs (AMD EPYC).", "HSE06+SOC single point with band energies, 4 runs (6 atoms, 100 k-points): from 1.7 min (bands at 3 k-points) to 2.1 min (bands at 2 k-points) on 16 vCPUs (AMD EPYC), summing to 7.8 min.", "Together these used 2.4 vCPU-hours."]}}